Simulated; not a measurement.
{"formula": "CrV2Se4S2", "space_group": "P3m1", "property": "band gap", "method": {"name": "HSE06, without phonons or spin–orbit coupling", "program": "dft", "known_error": "In our tests HSE06 left no gap in two magnets that are measured to have one of about 1 eV or more."}, "notes": ["The calculation keeps the crystal's symmetry, so it could miss a gap that needs orbitals or charges to order, or atoms to pair.", "The remaining notes are on the crystal's structure and ground state.", "Without a U, r²SCAN+rVV10 can turn an insulating sulfide or selenide with moments into a metal, as r²SCAN did GaV₄S₈ in our tests, though most such metals had no gap in HSE06 either.", "r²SCAN+rVV10 can give a metal moments that are too large, or that the real one lacks, and can choose the wrong order."], "caution": "Some of these results are doubtful; see the notes after them.", "structure": {"cell": {"a": 3.299, "c": 19.284}, "sites": [["Cr", "1a", 0, 0, 0], ["V", "1a", 0, 0, 0.3472], ["V", "1b", "1/3", "2/3", 0.6808], ["Se", "1a", 0, 0, 0.5985], ["Se", "1a", 0, 0, 0.7633], ["Se", "1b", "1/3", "2/3", 0.2647], ["Se", "1b", "1/3", "2/3", 0.4296], ["S", "1b", "1/3", "2/3", 0.0736], ["S", "1b", "1/3", "2/3", 0.9262]], "relaxed_in": "r²SCAN+rVV10", "starting_structure": "a calculated one from the Alexandria database"}, "values": {"band_gap_eV": 0.0}, "ground_state": {"method": "r²SCAN+rVV10", "program": "dft", "energy_above_hull_meV_per_atom": 133, "band_gap_eV": 0.0, "magnetic_order": "ferrimagnetic", "kind_of_order_is_decided_in_this_method": false}, "notes_on_the_results": {"notes": ["It isn't counted as a half-metal in HSE06: the minority spin has a gap of 0.77 eV, but the Fermi level lies at or beyond its lower edge.", "HSE06's state is the lower of two that were found with the d or f orbitals filled differently, by 75 meV per atom.", "The remaining notes are on the crystal's structure and ground state.", "The magnetic order is undecided, since the lowest states are too close to rank with confidence.", "The Cr and V ions lie on a symmetry axis and, by a rough count from the net moment, may have their d level partly filled, and no run started from a Jahn–Teller distortion that alternates from ion to ion. So r²SCAN+rVV10 could have missed a gap that needs such a distortion, or an order of the orbitals or charges."]}, "run_times": {"this_property": ["HSE06 single point with band energies, 2 runs (9 atoms, 144 k-points, bands at 5 k-points, spin-polarised): 6.6 to 14 min each on 16 vCPUs (AMD EPYC).", "PBEsol+U single point, 5 runs (9 atoms, 25 k-points, spin-polarised): 15 to 62 s each on 4 vCPUs (AMD EPYC), summing to 2.9 min.", "PBEsol+U search for the lowest filling of the orbitals (9 atoms, 25 k-points, spin-polarised, light settings): 84 s on 4 vCPUs (AMD EPYC).", "Together these used 5.8 vCPU-hours."]}}